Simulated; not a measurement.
{"formula": "CoMn3O8", "space_group": "P6_3mc", "property": "Bader charges", "method": {"name": "r²SCAN+U (U = 2.3 eV on Co and 1.7 eV on Mn), with Bader's analysis of the density", "program": "our DFT code", "known_error": "In our tests on over 100 crystals, our DFT code's and VASP's mean charges of an element differed by 0.01 e in the median, and by about 0.3 e at most, in perchlorates, where our DFT code's match a calculation with all the electrons."}, "notes": ["Sites are numbered by element in the order of the structure's list, and are given only where an element's atoms differ by 0.05 e or more.", "A Bader charge is not an oxidation state: in a salt it's usually smaller, and in an alloy it also counts how the atoms share the space.", "Our own script averages the atoms' charges, and gives any maximum of the density on a bond between two like atoms of a non-metal or metalloid to those atoms.", "The remaining notes are on the crystal's structure and ground state.", "In our tests on oxides, the gap in r²SCAN with a U missed measured ones by 0.5 eV on average, and was about as often too wide as too narrow.", "r²SCAN+U can choose the wrong magnetic order, or give one to a crystal that really has none."], "caution": "The crystal's structure or ground state is in some doubt; see the notes after the results.", "structure": {"cell": {"a": 5.66, "c": 8.519}, "sites": [["Co", "2b", "1/3", "2/3", 0], ["Mn", "6c", 0.1676, 0.8324, 0.2766], ["O", "2a", 0, 0, 0.1683], ["O", "2b", "1/3", "2/3", 0.3886], ["O", "6c", 0.169, 0.831, 0.8862], ["O", "6c", 0.4781, 0.5219, 0.1435]], "relaxed_in": "r²SCAN+U (U = 2.3 eV on Co and 1.7 eV on Mn)", "starting_structure": "a calculated one from the Materials Project"}, "values": {"mean_charges_e": {"Co": 1.7, "Mn": 2.0, "O": -0.96}, "charges_of_unlike_sites_e": {"O1": -0.99, "O2": -0.99, "O3": -1.01, "O4": -0.9}, "mean_basin_volumes_Å3": {"Co": 6.8, "Mn": 6.7, "O": 11.4}}, "ground_state": {"method": "r²SCAN+U", "program": "our DFT code", "energy_above_hull_meV_per_atom": 92, "magnetic_order": "ferrimagnetic"}, "notes_on_the_results": {"notes": ["The remaining notes are on the crystal's structure and ground state.", "The gap depends on the magnetic order: on the k-points of the final runs in r²SCAN+U, an order with opposed spins at +2.1 meV per Co or Mn atom has a gap about 0.4 eV wider than the given order's."]}, "run_times": {"this_property": ["Our DFT code, r²SCAN+U single point with Bader charges (24 atoms, 245 k-points, spin-polarised): 45 s on 16 vCPUs (AMD EPYC)."]}}